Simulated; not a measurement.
{"formula": "SrPt3Al9", "space_group": "R32", "property": "relaxed structure and formation energy", "method": {"name": "r²SCAN", "program": "dft", "known_error": "On alloys and other crystals with few anions or none in our tests, it missed measured formation enthalpies by 0.05 eV per atom and volumes by 1.5% on average. Its competing phases and elements may have used any of our builds. Put on one zero, their energies agreed within 0.13 meV per atom in nine of ten, but about one magnetic run in fifty ended in another state."}, "notes": ["A learned potential took the relaxation's first steps, and DFT finished it. No distortion of lower symmetry was looked for, except any that an order of spins or orbitals brings, so the crystal may be unstable against one.", "The values with spin–orbit coupling rest on a further run, with no atom moved. All the others leave it out.", "The hull is built from a list of measured and predicted phases of these elements, in the same method. Most of those were relaxed by a learned potential and then loosely by DFT, which in a few left the potential's cell as it was.", "In our tests the cohesive energies of 22 transition metals missed by 0.4 eV per atom on average, and a compound carries its elements' errors in proportion.", "The states at the Fermi level are averaged over about 0.1 eV.", "A label such as Al1 counts that element's sites, in the structure's order.", "The formation energy is relative to fcc Sr (ferromagnetic in r²SCAN, unlike the real metal; the moments lower that metal by about 8 meV per Sr atom), fcc Pt and fcc Al.", "Our list of phases has no other structure of this formula, so none was compared."], "values": {"formation_energy_eV_per_atom": -0.792, "energy_above_hull_meV_per_atom": 0, "cohesive_energy_eV_per_atom": 4.73, "band_gap_eV": 0.0, "states_at_fermi_level_per_eV_per_atom": 0.22, "unenhanced_sommerfeld_coefficient_mJ_per_K2_per_mol_of_atoms": 0.52, "density_g_per_cm3": 6.47, "volume_Å3_per_atom": 18.09, "magnetic_order": "none", "formation_energy_with_spin_orbit_eV_per_atom": -0.79, "band_gap_with_spin_orbit_eV": 0.0, "states_at_fermi_level_with_spin_orbit_per_eV_per_atom": 0.21, "dimensions_of_bonding": 3, "is_polar": false, "nearest_neighbours_Å": {"Pt–Al": 2.41, "Sr–Al": 3.13}, "neighbours": {"Sr": "11 Al (3 at 3.13, 6 at 3.22 and 2 at 3.37 Å) and 6 Pt at 3.45 Å", "Pt": "8 Al at 2.41 to 2.74 Å and 2 Sr at 3.45 Å", "Al1 and Al2": "3 Pt at 2.67 Å, 7 Al at 2.84 to 2.89 Å and 1 Sr at 3.37 Å", "Al3": "3 Pt at 2.74 Å and 7 Al (3 at 2.82, 1 at 2.84 and 3 at 2.88 Å)", "Al4": "2 Pt at 2.41 Å (179° apart) and 6 Al (4 at 2.88 and 2 at 2.89 Å)", "Al5": "2 Pt at 2.61 Å, 6 Al (2 at 2.61 and 4 at 2.92 Å) and 2 Sr at 3.13 Å", "Al6": "3 Pt (2 at 2.53 and 1 at 2.55 Å), 5 Al (1 at 2.82, 2 at 2.89 and 2 at 2.92 Å) and 2 Sr at 3.22 Å"}, "lowest_mixture_of_other_formulas": [{"formula": "Sr4Pt9Al24", "space_group": "P-1", "share_of_atoms": 0.488, "formation_energy_eV_per_atom": -0.857, "structure_is_by_analogy": true}, {"formula": "Pt8Al21", "space_group": "I4_1/a", "share_of_atoms": 0.319, "formation_energy_eV_per_atom": -0.809, "structure_is_from": "the Materials Project"}, {"formula": "SrPtAl6", "space_group": "P4/mmm", "share_of_atoms": 0.193, "formation_energy_eV_per_atom": -0.541, "structure_is_from": "OQMD"}], "energy_above_that_mixture_meV_per_atom": -12}, "structure": {"cell": {"a": 7.523, "c": 28.784}, "sites": [["Sr", "6c", 0, 0, 0.1667], ["Pt", "18f", 0, 0.6602, 0.417], ["Al", "6c", 0, 0, 0.0496], ["Al", "6c", 0, 0, 0.2839], ["Al", "6c", 0, 0, 0.3826], ["Al", "9d", 0.6677, 0, 0], ["Al", "9e", 0.7995, 0, 0.5], ["Al", "18f", 0, 0.3251, 0.569]], "relaxed_in": "r²SCAN", "before_relaxation": {"source": "a guess, made by putting other elements into another crystal's structure, and relaxing or resizing it with learned potentials", "space_group": "R32", "cell": {"a": 7.549, "c": 28.643}, "sites": [["Sr", "6c", 0, 0, 0.1668], ["Pt", "18f", 0.0002, 0.6586, 0.4173], ["Al", "6c", 0, 0, 0.05], ["Al", "6c", 0, 0, 0.2837], ["Al", "6c", 0, 0, 0.3838], ["Al", "9d", 0.6687, 0, 0], ["Al", "9e", 0.7995, 0, 0.5], ["Al", "18f", 0.0001, 0.3231, 0.5693]]}}, "notes_on_the_results": {"notes": ["The relaxed crystal is itself among the listed phases, one built by analogy with a form of GdNi₃Al₉.", "No moments survive from a start with parallel spins."]}, "run_times": {"relaxation_and_ground_state": ["The learned potential PET-MAD, first guess at the structure, which DFT may not use (26 atoms): 16 s on 4 vCPUs (AMD EPYC).", "r²SCAN single point (26 atoms, 25 k-points, spin-polarised): 29 s on 4 vCPUs (AMD EPYC).", "r²SCAN single point, 3 runs (26 atoms): from 10 s (108 k-points, light settings) to 17 s (108 k-points, spin-polarised, light settings) on 16 vCPUs (AMD EPYC), summing to 44 s.", "r²SCAN relaxation (26 atoms, 108 k-points, 5 steps): 19 s on 16 vCPUs (AMD EPYC).", "r²SCAN single point with band energies (26 atoms, 108 k-points, bands at 68 k-points): 27 s on 16 vCPUs (AMD EPYC).", "r²SCAN single point with density of states (26 atoms, 49 k-points, 392-point k-mesh for the density of states): 23 s on 16 vCPUs (AMD EPYC).", "r²SCAN+SOC single point with density of states (26 atoms, 49 k-points, 392-point k-mesh for the density of states): 67 s on 16 vCPUs (AMD EPYC).", "Together these used 51 vCPU-minutes."]}}